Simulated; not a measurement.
{"formula": "La3Co2Ga2", "space_group": "Immm", "property": "magnetocrystalline anisotropy and orbital moments", "method": {"name": "r²SCAN with spin–orbit coupling, in the projected form, by second variation, summed by tetrahedra", "program": "dft", "known_error": "On 20 ferromagnetic metals in our tests, given their measured structures and orders, it had the measured easy direction for 16 and the anisotropy constant within a factor of two for 10, but another order can reverse its sign. r²SCAN has no unique form for spins that can tilt. On 60 random magnets with small cells, in the DFT code but with smearing, older PAW data and coarser k-meshes, the spin–orbit part in its multicollinear form, which we trust less, differed from the projected form's by a median of 21%, and had the other sign for 6. In the projected form, second variation came within 10% of self-consistent runs for 56 of the 58 of those that had both."}, "notes": ["The anisotropy is for 0 K, and includes the dipolar energy. We haven't tested the orbital moments against measurements.", "The remaining notes are on the crystal's structure and ground state.", "r²SCAN puts the magnetic metals Cr, Fe and Co too low in energy beside many of their compounds, so one that has been made can seem unstable, most of all where that element is among its competing phases.", "r²SCAN can give a metal moments that are too large, or that the real one lacks, and can choose the wrong order."], "caution": "The crystal's structure or ground state is in some doubt; see the notes after the results.", "structure": {"cell": {"a": 4.374, "b": 4.375, "c": 17.623}, "sites": [["La", "2a", 0, 0, 0], ["La", "4j", 0.5, 0, 0.3226], ["Co", "4i", 0, 0, 0.4364], ["Ga", "4j", 0.5, 0, 0.1307]], "relaxed_in": "r²SCAN", "starting_structure": "a calculated one from the Alexandria database"}, "values": {"anisotropy_constant_MJ_per_m3": 0.17, "anisotropy_energy_meV_per_magnetic_atom": 0.088, "easy_axis": "[1 0 0.12]", "hard_axis": "b", "direction_is_clear_of_the_k_point_error": true, "orbital_moments_μB": {"spins along [1 0 0.12]": {"Co": 0.078}, "spins along [2 0 −1]": {"Co": 0.08}}}, "ground_state": {"method": "r²SCAN", "program": "dft", "energy_above_hull_meV_per_atom": 90, "magnetic_order": "antiferromagnetic"}, "notes_on_the_results": {"notes": ["In the calculated order, spins are parallel out to 2.24 Å, and opposed in half of the Co–Co pairs at 4.37 Å and in half at 4.92 Å. The real crystal's pattern can be another.", "Spin–orbit coupling is added to the collinear state by second variation. In r²SCAN the spin moments within atomic spheres are Co ±1.38 μB.", "The easiest direction is [1 0 0.12]. Spins along [2 0 −1] cost 0.088 meV per magnetic atom more, and along b, the hardest, 0.179. The barrier between the first two is K = 0.168 MJ/m³, to within about 0.032 from the k-points and how they are summed. The order has less symmetry than the crystal, and this is for the domain whose spins are reversed by the shortest step along [1 1 −1] and kept by that along [111].", "In meV per magnetic atom, the energy along [2 0 −1] less that along [1 0 0.12] is made of +0.130 from spin–orbit coupling in second variation with smearing, −0.033 from removing the smearing and −0.009 from the dipolar fields between the atoms (without a sample's shape). Half the change in each element's spin–orbit energy is La +0.037, Co +0.095, Ga −0.001. That splits what two elements cause together equally between them, and would add up to the first part if second order were exact.", "Orbital moments are means over a site's atoms, projected on orthogonalised (Löwdin) atomic orbitals, in second variation, and positive where parallel to the atom's spin.", "The dipolar part is summed over the spin density of the run without spin–orbit coupling. It leaves out each atom's field on itself, taking an atom to be all the points that lie nearest to it. With touching spheres as the atoms, it would be −0.011 meV per magnetic atom, in place of −0.009.", "In its projected form, r²SCAN sees the spin density only along the direction that is being tested, so a tilt of the spins away from that direction has no exchange field.", "The finest k-mesh has 1,080 points. The directions' energies are summed on it by tetrahedra, which have no smearing but converge more slowly with the k-mesh. The density, the spin and orbital moments and the elements' shares have a Gaussian smearing of 0.1 eV. The PAW data and the cutoff, of 561 eV, are the defaults of the DFT code.", "The remaining notes are on the crystal's structure and ground state.", "In its magnetic order, a distortion strains the crystal by up to 0.2%, which is averaged out in the structure that is given."]}, "run_times": {"this_property": ["r²SCAN single point (14 atoms, 135 k-points, spin-polarised): 43 s on 8 vCPUs (Intel Xeon).", "NumPy and SciPy, dipolar sum over the spin density: 5 s on 8 vCPUs (Intel Xeon).", "r²SCAN single point with force-theorem magnetic anisotropy, continued from the converged state (14 atoms, 135 k-points, 1,080-point k-mesh for the non-self-consistent bands, spin-polarised): 11 min on 8 vCPUs (Intel Xeon).", "Together these used 93 vCPU-minutes."]}}